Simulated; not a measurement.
{"formula": "C14H12N2O4", "space_group": "P-1", "property": "relaxed structure and formation energy", "method": {"name": "r²SCAN+rVV10", "program": "dft", "known_error": "On molecular and organic crystals with hydrogen in our tests, none with a Hubbard U, it put 14 formation energies 0.1 eV per atom below their measured enthalpies, and made volumes 5% too small, on average. Its competing phases and elements may have used any of our builds. Put on one zero, their energies agreed within 0.13 meV per atom in nine of ten, but about one magnetic run in fifty ended in another state."}, "notes": ["The hull is built from a list of measured and predicted phases of these elements, in the same method. Most of those were relaxed by a learned potential and then loosely by DFT, which in a few left the potential's cell as it was.", "The formation energy leaves out zero-point energy, which matters with so much hydrogen.", "The cohesive energy is relative to free atoms, and not to free molecules.", "An organic compound can lie far above the hull and still keep, since its bonds change only over high barriers.", "The groups are judged by their atoms' distances, and leave out bonds to metals.", "A label such as C1 counts that element's sites, in the structure's order.", "The formation energy is relative to graphite, H₂ molecules, O₂ molecules and N₂ molecules.", "Our list of phases has no other structure of this formula, so none was compared.", "In a crystal of molecules, the gap in r²SCAN+rVV10 was typically 35 to 45% narrower than by G₀W₀ in our tests."], "values": {"formation_energy_eV_per_atom": -0.294, "energy_above_hull_meV_per_atom": 181, "cohesive_energy_eV_per_atom": 5.2, "band_gap_eV": 2.91, "gap_is_direct": false, "least_direct_gap_eV": 2.92, "density_g_per_cm3": 1.55, "volume_Å3_per_atom": 9.09, "magnetic_order": "none", "covalent_groups_of_non_metals_per_formula_unit": {"C14H12N2O4": 1}, "dimensions_of_bonding": 0, "is_polar": false, "nearest_neighbours_Å": {"H–O": 1.02, "C–H": 1.08, "C–O": 1.23, "C–N": 1.34, "C–C": 1.39}, "neighbours": {"C1 and C6": "1 H at 1.08 Å and 2 C at 1.39 to 1.40 Å (C–C–C 118 to 119°)", "C2 and C7": "1 N at 1.34 Å and 2 C at 1.39 to 1.49 Å", "C3": "2 O at 1.23 and 1.31 Å (124° apart) and 1 C at 1.48 Å", "C4": "3 H at 1.09 Å and 1 C at 1.49 Å", "C5": "3 C (2 at 1.39 and 1 at 1.48 Å)", "H1, H3, H4, H5 and H6": "1 C at 1.08 to 1.09 Å", "H2": "1 O at 1.02 Å, facing 1 O at 1.56 Å (O–H···O 176°)", "O1": "1 H at 1.02 Å and 1 C at 1.31 Å", "O2": "1 C at 1.23 Å", "N": "2 C at 1.34 Å (119° apart)"}, "lowest_mixture_of_other_formulas": [{"formula": "C", "share_of_atoms": 0.422}, {"formula": "(NH4)2CO3·H2O", "space_group": "Pnma", "share_of_atoms": 0.266, "formation_energy_eV_per_atom": -0.855, "structure_is_from": "OQMD"}, {"formula": "NH3·H2O", "space_group": "Pbca", "share_of_atoms": 0.219, "formation_energy_eV_per_atom": -0.675}, {"formula": "H2O", "space_group": "R-3", "share_of_atoms": 0.094, "formation_energy_eV_per_atom": -1.067, "structure_is_from": "the Materials Project"}], "energy_above_that_mixture_meV_per_atom": 181}, "measured": ["Measured at 173 K: a = 3.859 Å, b = 8.110 Å, c = 10.607 Å, α = 73.34°, β = 84.98° and γ = 77.88° (Constable et al., Dalton Transactions, 2009; COD 7001879). The relaxed volume is 6.4% smaller. In the measured cell, the relaxed fractional coordinates put every atom but H within 0.18 Å of its measured place, and every H within 0.38 Å. A measured place of H is often rough, above all where it was found with X-rays, which hardly see H and put it too near the atom that it is bonded to.", "Measured: volume 9.58 Å³/atom (150 K, diffraction).", "Measured: volume 9.71 Å³/atom (173 K, diffraction)."], "structure": {"cell": {"a": 3.69, "b": 7.848, "c": 10.603, "alpha": 73.91, "beta": 86.92, "gamma": 80.39}, "sites": [["C", "2i", -0.014, 0.4549, 0.2185], ["C", "2i", 0.0593, 0.6917, 0.675], ["C", "2i", 0.1057, 0.2105, 0.8777], ["C", "2i", 0.112, 0.1216, 0.3263], ["C", "2i", 0.1632, 0.3736, 0.7729], ["C", "2i", 0.3596, 0.353, 0.6614], ["C", "2i", 0.3972, 0.5069, 0.5608], ["H", "2i", 0.0962, 0.9651, 0.6642], ["H", "2i", 0.1546, 0.8805, 0.9646], ["H", "2i", 0.1415, 0.4355, 0.1327], ["H", "2i", 0.2733, 0.1177, 0.2378], ["H", "2i", 0.2898, 0.0643, 0.4117], ["H", "2i", 0.4775, 0.2218, 0.6512], ["O", "2i", 0.1126, 0.7606, 0.026], ["O", "2i", 0.2506, 0.0597, 0.8716], ["N", "2i", 0.2483, 0.6717, 0.5675]], "relaxed_in": "r²SCAN+rVV10", "before_relaxation": {"source": "a measured one from the Crystallography Open Database", "space_group": "P-1", "cell": {"a": 3.859, "b": 8.11, "c": 10.607, "alpha": 73.34, "beta": 84.98, "gamma": 77.88}, "sites": [["C", "2i", 0.0148, 0.4613, 0.2208], ["C", "2i", 0.0341, 0.6836, 0.6752], ["C", "2i", 0.0905, 0.2113, 0.8745], ["C", "2i", 0.1441, 0.1343, 0.3236], ["C", "2i", 0.144, 0.372, 0.7699], ["C", "2i", 0.3504, 0.3537, 0.6593], ["C", "2i", 0.3903, 0.5054, 0.5601], ["H", "2i", 0.0254, 0.9393, 0.6642], ["H", "2i", 0.1602, 0.8624, 0.9773], ["H", "2i", 0.1634, 0.4466, 0.1435], ["H", "2i", 0.2832, 0.1326, 0.2428], ["H", "2i", 0.2991, 0.085, 0.3976], ["H", "2i", 0.4653, 0.2367, 0.6504], ["O", "2i", 0.1245, 0.7632, 0.0279], ["O", "2i", 0.237, 0.0639, 0.8663], ["N", "2i", 0.2354, 0.6673, 0.5679]]}}, "notes_on_the_results": {"notes": ["DFT reaches this structure both by itself and after a learned potential has taken the relaxation's first steps. No distortion of lower symmetry was looked for, except any that an order of spins or orbitals brings, so the crystal may be unstable against one.", "Its volume ends 6% smaller than in the measured structure from which it began. The calculation leaves out thermal and zero-point expansion.", "The strongest bonds, judged by their lengths, form separate C₁₄H₁₂O₄N₂ groups, and the shortest contact between those is H–O at 1.56 Å. Between atoms other than H it is O–O at 2.58 Å.", "No moments survive from a start with parallel spins.", "The band gap is indirect, from a point near k = (0.42, 0.15, 0.42) to the zone-boundary point k = (0.5, 0.5, 0). The least direct gap lies at the zone-boundary point k = (0.5, 0.5, 0). Here k is in the reciprocal axes of the conventional cell."]}, "run_times": {"relaxation_and_ground_state": ["The learned potential PET-MAD, first guess at the structure, which DFT may not use (32 atoms): 16 s on 4 vCPUs (Intel Xeon).", "r²SCAN+rVV10 single point, 2 runs (32 atoms, spin-polarised): 8 s (36 k-points) and 16 s (30 k-points) on 16 vCPUs (Intel Xeon).", "r²SCAN+rVV10 relaxation, 5 runs (32 atoms): from 10 s (150 k-points, 2 steps) to 32 s (30 k-points, 14 steps) on 16 vCPUs, summing to 92 s.", "r²SCAN+rVV10 single point with band energies, 2 runs (32 atoms, 36 k-points): 9 s (bands at 22 k-points) and 10 s (bands at 132 k-points) on 16 vCPUs (Intel Xeon).", "Together these used 37 vCPU-minutes."]}}